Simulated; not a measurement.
{"formula": "BiCu2O4", "space_group": "Fddd", "property": "altermagnetism and spin splitting", "method": {"name": "r²SCAN+U (U = 3 eV on Cu)", "program": "dft", "known_error": "Its classing of a given order agreed with a second analysis for all 137 antiferromagnets in our tests, so it is as sure as the calculated order and structure."}, "notes": ["These values belong to the calculated collinear order, which may well not be the real one, and another order would have others.", "The values leave out spin–orbit coupling.", "The remaining notes are on the crystal's structure and ground state.", "r²SCAN+U can choose the wrong magnetic order, or give one to a crystal that really has none."], "caution": "The crystal's structure or ground state is in some doubt; see the notes after the results.", "values": {"is_altermagnet": false, "largest_spin_moment_within_a_sphere_μB": 0.62, "best_other_order_less_best_altermagnet_meV_per_magnetic_atom": -32}, "structure": {"origin_choice": 2, "cell": {"a": 6.754, "b": 9.121, "c": 10.845}, "sites": [["Bi", "8a", 0.125, 0.125, 0.125], ["Cu", "16d", 0.5, 0.5, 0.5], ["O", "32h", 0.0342, 0.29, 0.9846]], "relaxed_in": "r²SCAN+U (U = 3 eV on Cu)", "starting_structure": "a calculated one from the Alexandria database"}, "ground_state": {"method": "r²SCAN+U", "program": "dft", "energy_above_hull_meV_per_atom": 113, "magnetic_order": "antiferromagnetic"}, "notes_on_the_results": {"notes": ["In the calculated order, spins are opposed in half of the Cu–Cu pairs at 2.84 Å and in none at 3.19 Å. The real crystal's pattern can be another.", "It isn't an altermagnet, since a translation takes one spin's atoms to the other's, which makes the two spins' bands the same at every k-point. Of the orders that were searched, the best altermagnet lies 32 meV per Cu higher. That compares the best order of each sort on the structure and k-points of the search's rougher runs, and so leaves out what each gains by relaxing.", "The remaining notes are on the crystal's structure and ground state.", "Another structure of this formula, one from our own calculations in space group I4_1/a, lies 93 meV per atom below the crystal.", "The crystal comes out as a metal with its U, which suits insulators: a U favours moments, and an order of charges or orbitals that would open a gap can be missed."]}}